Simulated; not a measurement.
{"formula": "Ti3O5", "space_group": "C2/c", "property": "core-level binding energy in X-ray photoemission", "of": {"line": "Ti 2p3/2"}, "method": {"name": "HSE06 without the valence electrons' spin–orbit coupling, with a core electron taken out of one atom in a supercell of 64 atoms, and the valence electrons relaxed (ΔSCF)", "program": "dft", "known_error": "In our tests without moments, this calculation in HSE06 missed 25 measured lines of B to Ti by 0.45 eV on average, mostly on the low side."}, "notes": ["Counted from the valence band's top, an energy tells as much of that top as of the atom's charge, and a spectrum that is counted from the Fermi level would lie higher.", "Whether the hole leaves its atom in the same spin state wasn't checked.", "The energies are the calculation's own, with no measured line to set their scale. In the supercell, the DFT code's search for a lower state of the electrons was off. Satellites, vibrations and surfaces are left out.", "The remaining notes are on the crystal's structure and ground state.", "A real form can lie above another if it is made at high pressure or temperature. DFT can also misrank two forms, as r²SCAN puts rutile above anatase, and hcp Co above bcc.", "r²SCAN+U can choose the wrong magnetic order, or give one to a crystal that really has none.", "A U can give moments to a compound with one d electron that really has none, as it does the metal SrVO₃, and VO₂, whose ions really pair."], "caution": "Some of these results are doubtful; see the notes after them.", "values": {"binding_energy_from_the_valence_band_top_eV": null, "range_over_the_sites_eV": 0.49, "counted_from": "the valence band's top"}, "structure": {"cell": {"a": 10.406, "b": 5.056, "c": 7.191, "beta": 112.79}, "sites": [["Ti", "4a", 0, 0, 0], ["Ti", "8f", 0.1324, 0.4899, 0.227], ["O", "4e", 0, 0.1877, 0.25], ["O", "8f", 0.0744, 0.3348, 0.942], ["O", "8f", 0.1849, 0.1469, 0.6538]], "relaxed_in": "r²SCAN+U (U = 1.4 eV on Ti)", "starting_structure": "a measured one from the Crystallography Open Database"}, "ground_state": {"method": "r²SCAN+U", "program": "dft", "energy_above_hull_meV_per_atom": 14, "magnetic_order": "ferromagnetic", "kind_of_order_is_decided_in_this_method": false}, "notes_on_the_results": {"notes": ["The hole leaves the supercell charged, and the permittivity with which that is corrected for couldn't be calculated. So the energies are too low, by up to about 1.5 eV in a supercell of the usual size, and aren't counted as this crystal's values. The range over the sites needs no such correction.", "These are the figures that aren't counted. Ti1 454.38 eV and Ti2 453.89 eV. Their mean over the atoms is 454.05 eV.", "The spins were started in the crystal's ferromagnetic order, but without its U. The calculated moment on Ti, if it is real, would split the line into a multiplet. The hole's spin is lined up with it in the cheaper way, and only that one energy is given.", "The remaining notes are on the crystal's structure and ground state.", "The crystal lies 14 meV per atom above another structure of this formula, one from our own calculations in space group Cmc2_1.", "The magnetic order is undecided, since the lowest states are too close to rank with confidence."]}, "run_times": {"this_property": ["HSE06 single point (16 atoms, 48 k-points, spin-polarised): 3.0 min on 16 vCPUs (AMD EPYC).", "HSE06 ΔSCF core-level binding energy from a ground state and a core-hole run, 2 runs (64 atoms, 12 k-points, spin-polarised): 1.8 to 3.3 h each on 32 vCPUs (AMD EPYC).", "r²SCAN+U single point (16 atoms, 48 k-points, spin-polarised): 13 s on 4 vCPUs (AMD EPYC).", "r²SCAN+U single point (16 atoms, 180 k-points, spin-polarised): 13 s on 16 vCPUs (AMD EPYC).", "r²SCAN single point (16 atoms, 48 k-points, spin-polarised): 21 s on 4 vCPUs (AMD EPYC).", "r²SCAN ΔSCF core-level binding energy from a ground state and a core-hole run, 2 runs (64 atoms, 45 k-points, spin-polarised): 5.2 to 8.7 min each on 16 vCPUs (AMD EPYC).", "Together these used 168 vCPU-hours."]}}